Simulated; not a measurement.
{"formula": "Cu2Sb2Se5", "space_group": "C2/m", "property": "one free layer's structure and bands, and the energy to peel it off the crystal", "method": {"name": "r²SCAN+rVV10", "program": "dft", "known_error": "In our tests its exfoliation energies lay within the wide scatter of measurements for three crystals and 35% under the one measurement for a fourth, and of gapless layers only graphene has been compared, whose work function it put 0.3 eV too low."}, "notes": ["The layer's values leave out spin–orbit coupling.", "The layer was relaxed with about 14 Å of vacuum between its images, keeping its symmetry, and wasn't tested for distortions or unstable vibrations. Its cell is converged to about 0.3% by its stress, with any steps made between relaxations in fixed cells.", "The space group and the ground state are the bulk crystal's, as are the sizes of the errors in the later notes, though their warnings about the method hold for the layer too."], "caution": "Some of these results are doubtful; see the notes after them.", "values": {"exfoliation_energy_meV_per_Å2": 21.6, "exfoliation_energy_meV_per_atom": 61, "exfoliation_energy_from_a_better_stacking_meV_per_Å2": 22.3, "layer_band_gap_eV": 0.0, "layer_states_at_fermi_level_per_eV_per_atom": 0.49, "layer_work_function_eV": 5.57, "layer_magnetic_order": "none", "layer_thickness_between_outermost_nuclei_Å": 6.01, "layer_strain_when_freed_percent": {"least": -0.5, "greatest": -0.2}, "layer_spacing_in_the_crystal_Å": 8.66, "shortest_contact_between_layers_Å": 3.47}, "structure": {"free_layer": {"layer_group_in_its_standard_setting": "p2/m11", "cell": {"a": 3.927, "b": 6.453, "gamma": 90.0}, "columns": ["element", "x", "y", "height_Å"], "atoms": [["Cu", 0.0, 0.1533, -2.209], ["Cu", 0.0, 0.8467, 2.209], ["Sb", 0.5, 0.6943, -1.281], ["Sb", 0.5, 0.3057, 1.281], ["Se", 0.5, 0.9966, -3.003], ["Se", 0.0, 0.5106, -2.689], ["Se", 0.0, 0.0, 0.0], ["Se", 0.0, 0.4894, 2.689], ["Se", 0.5, 0.0034, 3.003]], "relaxed_in": "r²SCAN+rVV10"}, "bulk_crystal": {"cell": {"a": 17.491, "b": 3.935, "c": 6.485, "beta": 98.25}, "sites": [["Cu", "4i", 0.1284, 0, 0.896], ["Sb", "4i", 0.4284, 0, 0.6652], ["Se", "2a", 0, 0, 0], ["Se", "4i", 0.1536, 0, 0.5474], ["Se", "4i", 0.3279, 0, 0.927]], "relaxed_in": "r²SCAN+rVV10", "starting_structure": "a calculated one from the Alexandria database"}}, "ground_state": {"method": "r²SCAN+rVV10", "program": "dft", "energy_above_hull_meV_per_atom": 77, "magnetic_order": "none"}, "notes_on_the_results": {"notes": ["By an estimate from runs of rigid layers, the crystal would gain 0.6 meV/Å² by sliding its layers to another stacking.", "The shortest contact between the crystal's layers is Cu–Se, which may be partly a chemical bond, unlike those in the van der Waals crystals of our tests."]}, "run_times": {"this_property": ["r²SCAN+rVV10 single point, 14 runs (9 atoms): from 10 s (126 k-points, cell with vacuum) to 45 s (1,008 k-points) on 16 vCPUs (AMD EPYC), summing to 7.6 min.", "r²SCAN+rVV10 relaxation in a fixed cell, 4 runs (9 atoms, 126 k-points, cell with vacuum): from 19 s (5 steps) to 23 s (6 steps) on 16 vCPUs (AMD EPYC), summing to 82 s.", "r²SCAN+rVV10 single point with band energies (9 atoms, 126 k-points, bands at 135 k-points, cell with vacuum): 21 s on 16 vCPUs (AMD EPYC).", "Together these used 2.5 vCPU-hours."]}}